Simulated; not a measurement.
{"formula": "YAgSn2", "space_group": "P4/mmm", "property": "Mössbauer parameters", "of": {"nucleus": "119Sn"}, "method": {"name": "r²SCAN", "program": "dft", "known_error": "In our tests its isomer shifts missed 27 measured ones by 0.12 mm/s on average, and its splittings were typically a quarter off, and too large for tin(II)."}, "notes": ["The parameters are for atoms at rest. Velocities are for the γ ray of 23.87 keV. The splitting has the sign of eQVzz, for the excited level's tabulated quadrupole moment Q of −132 mb (Stone, IAEA, INDC(NDS)-0833, 2021).", "The isomer shift is against CaSnO₃ or SnO₂, from the density at the nucleus by a straight line that is fitted to the measured shifts of 27 sites. How well it ranks similar crystals hasn't been tested.", "Spin–orbit coupling is left out, which can move the gradients at and beside Sn. In our tests it moved some heavy elements' by next to nothing, and Bi's in Bi₂Se₃ by over half.", "The remaining notes are on the crystal's structure and ground state.", "r²SCAN puts grey tin, the reference for Sn, about 0.1 eV per atom too far below white tin, the metal (against the real difference in Mehl et al., arXiv:2010.07168). So a metal's formation energy can be about 0.1 eV too high for each Sn atom, as our fit to measured intermetallics also finds, with a wide scatter. That changes its energy above the hull only where elemental Sn is a competing phase."], "values": {"sites": {"Sn": {"isomer_shift_mm_per_s": 2.25, "quadrupole_splitting_mm_per_s": -1.79, "Vzz_1e21_V_per_m2": 20.6, "asymmetry": 0.56, "Vzz_axis": "at right angles to c"}}}, "structure": {"cell": {"a": 4.629, "c": 4.383}, "sites": [["Y", "1a", 0, 0, 0], ["Ag", "1c", 0.5, 0.5, 0], ["Sn", "2e", 0, 0.5, 0.5]], "relaxed_in": "r²SCAN", "starting_structure": "a calculated one from the Materials Project"}, "ground_state": {"method": "r²SCAN", "program": "dft", "energy_above_hull_meV_per_atom": 65, "magnetic_order": "none"}, "notes_on_the_results": {"notes": ["By Löwdin's projections, Sn's valence shell holds 1.48 s and 2.82 p electrons, of which the p orbital along the axis of Vzz holds 0.79 electrons, and the two across it 1.01 each on average. These counts move charge from anions to cations, so they compare only between sites with like neighbours, and to about 0.03 electron. In our tests such counts followed large changes of a gradient, but not always those of about 10%. In a few test crystals an s electron was worth about +3.6 mm/s of shift, and a p electron −0.4."]}, "run_times": {"this_property": ["r²SCAN single point with electric field gradients (4 atoms, 10,404 k-points): 13 s on 16 vCPUs (AMD EPYC).", "r²SCAN single point with electric field gradients (4 atoms, 4,312 k-points): 32 s on 4 vCPUs (AMD EPYC).", "r²SCAN single point (4 atoms, 2,200 k-points): 27 s on 4 vCPUs (AMD EPYC).", "Together these used 7.4 vCPU-minutes."]}}